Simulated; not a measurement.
{"formula": "Au14SbAs", "space_group": "Amm2", "property": "orbital make-up of the electronic states", "method": {"name": "r²SCAN, with Löwdin's projections of the states", "program": "our DFT code", "known_error": "In our tests on 61 crystals, our DFT code and VASP agreed within 0.05 eV on a centre and 1 point on a share nine times in ten, but another choice of orbitals often changes a share by 10 to 60% of itself, and typically moves a centre by 0.1 eV, or by 0.3 for an early metal's d and 0.7 for a metal's p."}, "notes": ["Our DFT code projects the states on free atoms' orbitals, made orthogonal by Löwdin's method, and our own script averages over energy, so counts and shares are approximate.", "A shell's centre is the mean energy of the middle 80% of its filled states, over all its element's atoms, and its marks are the means around their 10% and 90% points. Its count includes its share of the bonds, so a formally empty shell has one too.", "Energies are from the Fermi level, and states are counted down to −12 eV, or −17 for Sb 5s, Sb 5p, As 4s and As 4p. A shell may have gaps between its marks, so its centre is a mean and needn't be a level. Weight in a distant band can pull a mark far out, and the centre too.", "Densities of states are of both spins, and are converged to about 5%, except beside narrow peaks and in dips. Those at the Fermi level are averaged over about 0.1 eV, so beside a steep edge they take in its tail.", "These states are calculated without spin–orbit coupling, which would split Au 5d and Sb 5p."], "caution": "Some of these results are doubtful; see the notes after them.", "values": {"filled_shells": {"Au 5d": {"electrons_per_atom": 9.8, "centre_eV": -4.3, "lower_mark_eV": -6.3, "upper_mark_eV": -2.4}, "Sb 5s": {"electrons_per_atom": 1.9, "centre_eV": -9.29, "lower_mark_eV": -12.7, "upper_mark_eV": -2.0}, "Sb 5p": {"electrons_per_atom": 3.3, "centre_eV": -4.55, "lower_mark_eV": -8.1, "upper_mark_eV": -0.8}, "As 4s": {"electrons_per_atom": 1.9, "centre_eV": -10.84, "lower_mark_eV": -12.9, "upper_mark_eV": -3.1}, "As 4p": {"electrons_per_atom": 3.5, "centre_eV": -4.09, "lower_mark_eV": -7.7, "upper_mark_eV": -0.6}}, "states_at_the_fermi_level_per_eV_per_atom": 0.26, "mean_states_per_eV_per_atom_in_ranges_from_the_fermi_level": {"−1.5 to 0 eV": 0.32, "−0.3 to 0 eV": 0.3, "0 to 0.3 eV": 0.29, "0 to 1.5 eV": 0.29}, "shares_at_the_fermi_level_percent": {"Au 5d": 25, "As 4p": 12, "Sb 5p": 9, "Sb 5s": 2, "As 4s": 1, "the rest": 52}, "states_at_the_fermi_level_per_eV_per_atom_of_its_element": {"Au 5d": 0.076, "Sb 5s": 0.07, "Sb 5p": 0.37, "As 4s": 0.031, "As 4p": 0.49}}, "structure": {"cell": {"a": 9.723, "b": 5.882, "c": 10.144}, "sites": [["Au", "2a", 0, 0, -0.0007], ["Au", "2a", 0, 0, 0.5], ["Au", "4c", 0.245, 0, 0.6677], ["Au", "4c", 0.25, 0, 0.1641], ["Au", "4d", 0, 0.2473, 0.2471], ["Au", "4e", 0.5, 0.2447, 0.7562], ["Au", "8f", 0.2431, 0.2497, 0.9148], ["Sb", "2b", 0.5, 0, 0.5013], ["As", "2b", 0.5, 0, 1.0203]], "relaxed_in": "r²SCAN", "starting_structure": "a calculated one from the Alexandria database"}, "ground_state": {"method": "r²SCAN", "program": "our DFT code", "energy_above_hull_meV_per_atom": 99, "magnetic_order": "none"}, "notes_on_the_results": {"notes": ["Within 1.5 eV of the Fermi level the density of states, per eV and atom and averaged over about 0.1 eV, is highest (0.40) at the lower end of that range. Within 1.5 eV of the Fermi level it is lowest (0.26) at the Fermi level.", "The rest of the states lies in shells that aren't named, such as most elements' outer s, or in no orbital, as between the atoms. At the Fermi level it is so large that the named shells are a poor description. Most metals' empty p shells aren't projected on, so their neighbours' counts and shares take in part of that weight."]}, "run_times": {"this_property": ["Our DFT code, r²SCAN single point with density of states (16 atoms, 196 k-points, 1,183-point k-mesh for the density of states): 2.6 min on 16 vCPUs (Intel Xeon)."]}}